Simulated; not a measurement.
{"formula": "NbV2As3", "space_group": "Pmc2_1", "property": "magnetic ordering temperature, exchange couplings and magnons", "method": {"name": "r²SCAN linear response, with a classical Monte Carlo", "program": "The DFT code and UppASD 6.0.2"}, "notes": ["The spins are turned slightly, with all the electrons free to relax, and the energy is mapped on E = −Σ J e·e over pairs of unit vectors, so a positive J favours parallel spins.", "The Curie–Weiss temperature is much rougher than an ordering temperature, and can have the wrong sign where couplings compete.", "A coupling's neighbours are the number of such pairs that an atom of its first site has, on average.", "An element's sites are numbered as they come in the structure."], "caution": "Some of these results are doubtful; see the notes after them.", "values": {"neel_temperature_K": 454, "mean_field_temperature_K": 769, "curie_weiss_temperature_K": -791, "model_keeps_the_order": true, "magnon_bandwidth_meV": 274, "fastest_magnon_speed_km_per_s": 92, "slowest_magnon_speed_km_per_s": 42, "mean_spins_with_what_they_induce_μB": {"V1": 1.4, "V2": 1.55}, "chief_couplings": [{"pair": "V1–V2", "distance_Å": 2.95, "neighbours": 2, "spins": "opposed", "J_meV": -68.2}, {"pair": "V1–V2", "distance_Å": 4.62, "neighbours": 2, "spins": "parallel", "J_meV": 6.7}, {"pair": "V2–V2", "distance_Å": 3.03, "neighbours": 2, "spins": "opposed", "J_meV": -37.3}, {"pair": "V2–V2", "distance_Å": 3.43, "neighbours": 2, "spins": "parallel", "J_meV": -5.1}, {"pair": "V2–V2", "distance_Å": 4.58, "neighbours": 4, "spins": "opposed", "J_meV": 2.4}, {"pair": "V1–V1", "distance_Å": 3.43, "neighbours": 2, "spins": "parallel", "J_meV": -7.6}, {"pair": "V1–V1", "distance_Å": 5.95, "neighbours": 2, "spins": "parallel", "J_meV": 6.9}, {"pair": "V1–V1", "distance_Å": 6.22, "neighbours": 4, "spins": "opposed", "J_meV": -3.6}]}, "structure": {"cell": {"a": 3.43, "b": 9.662, "c": 5.946}, "sites": [["Nb", "2a", 0, 0.111, 0], ["V", "2a", 0, 0.2202, 0.487], ["V", "2b", 0.5, 0.4687, 0.5013], ["As", "2a", 0, 0.3816, 0.7985], ["As", "2b", 0.5, 0.0691, 0.6652], ["As", "2b", 0.5, 0.2871, 0.1936]], "relaxed_in": "r²SCAN", "starting_structure": "a calculated one from the Alexandria database"}, "ground_state": {"method": "r²SCAN", "program": "dft", "energy_above_hull_meV_per_atom": 57, "magnetic_order": "antiferromagnetic"}, "notes_on_the_results": {"notes": ["In this calculation it is a metal.", "All of one atom's couplings add up to: V1 +190, V2 +207 meV. In such a sum each counts as positive where it favours this order. The model fades them out between 12 and 24 Å, and each sum is of the faded ones, though the chief couplings are given whole. In the model, parallel spins lie 201 meV per spin above this order, with the structure held.", "In the model this order is stable against every small turn, so no spiral, canting or other order lies lower.", "The magnons are from linear spin-wave theory without anisotropy. The higher magnons would be broadened by the electrons' spin flips.", "The response is on a k-mesh of 490 points, with a smearing of 0.1 eV.", "A metal's distant couplings converge slowly. In our test on 142 metals of up to 16 atoms, by the force theorem, a k-mesh 1.5 times as fine, with the couplings faded out by 36 Å, changed the mean-field temperature by a median 1%. It changed those stiffnesses and magnon speeds that we would give as values by a median 3%, and one in ten by over 14%, and it reversed the order's stability against small turns in 9 of the metals.", "The remaining notes are on the crystal's structure and ground state.", "Only some starts reach its moments, and DFT often gives such a metal moments that the real one lacks, so this one's may not be real.", "The ground state's bands, in r²SCAN, touch or overlap only slightly, and that functional can close a real gap."]}, "run_times": {"this_property": ["r²SCAN single point (12 atoms, 72 k-points, spin-polarised, light settings): 20 s on 4 vCPUs (AMD EPYC).", "r²SCAN single point with exchange couplings (12 atoms, 490 k-points, spin-polarised): 11 min on 16 vCPUs (Intel Xeon).", "UppASD, classical Heisenberg Monte Carlo temperature scan with the model's ground state and spin waves (4 spins and 2,340 couplings per cell, supercells of some thousands of spins): 6.7 min on 4 vCPUs (Intel Xeon).", "Together these used 3.5 vCPU-hours."]}}